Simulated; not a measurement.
{"formula": "Ti2MnCo", "space_group": "P4/mmm", "property": "relaxed structure and formation energy", "method": {"name": "r²SCAN", "program": "dft", "known_error": "On magnetic metals in our tests, it missed measured formation enthalpies by 0.08 eV per atom and volumes by 2% on average. Its competing phases and elements may have used any of our builds. Put on one zero, their energies agreed within 0.13 meV per atom in nine of ten, but about one magnetic run in fifty ended in another state."}, "notes": ["A learned potential took the relaxation's first steps, and DFT finished it. No distortion of lower symmetry was looked for, except any that an order of spins or orbitals brings, so the crystal may be unstable against one.", "The hull is built from a list of measured and predicted phases of these elements, in the same method. Most of those were relaxed by a learned potential and then loosely by DFT, which in a few left the potential's cell as it was.", "In our tests the cohesive energies of 22 transition metals missed by 0.4 eV per atom on average, and a compound carries its elements' errors in proportion.", "The states at the Fermi level are averaged over about 0.1 eV.", "The formation energy is relative to ω-Ti (lower in r²SCAN than its usual form), antiferromagnetic δ-Mn (lower in r²SCAN than its usual form) and ferromagnetic fcc Co (lower in r²SCAN than its usual form).", "r²SCAN puts the magnetic metals Cr, Fe and Co too low in energy beside many of their compounds, so one that has been made can seem unstable, most of all where that element is among its competing phases. In our tests, the formation energies of CoSb, Co₂P, Zr₂Co, HfCo₂, FeGe, FeSi and Cr₃Si lay about 0.1 to 0.2 eV per atom above measured ones, but those of Pt's alloys with Cr or Fe (CrPt₃, FePt, FePt₃ and Fe₃Pt) lay about as far below.", "r²SCAN can give a metal moments that are too large, or that the real one lacks, and can choose the wrong order."], "values": {"formation_energy_eV_per_atom": -0.291, "energy_above_hull_meV_per_atom": 0, "cohesive_energy_eV_per_atom": 4.62, "band_gap_eV": 0.0, "states_at_fermi_level_per_eV_per_atom": 0.29, "unenhanced_sommerfeld_coefficient_mJ_per_K2_per_mol_of_atoms": 0.68, "density_g_per_cm3": 6.69, "volume_Å3_per_atom": 13.01, "magnetic_order": "antiferromagnetic", "kind_of_order_is_decided_in_this_method": true, "net_moment_μB_per_formula_unit": 0.0, "dimensions_of_bonding": 3, "is_polar": false, "nearest_neighbours_Å": {"Ti–Mn": 2.54, "Ti–Co": 2.59}, "neighbours": {"Ti": "4 Mn at 2.54 Å, 4 Co at 2.59 Å and 6 Ti (1 at 2.87, 4 at 2.97 and 1 at 3.03 Å)", "Mn": "8 Ti at 2.54 Å, 2 Co at 2.95 Å and 4 Mn at 2.97 Å", "Co": "8 Ti at 2.59 Å, 2 Mn at 2.95 Å and 4 Co at 2.97 Å"}, "lowest_mixture_of_other_formulas": [{"formula": "Ti3MnCo2", "space_group": "P4/mmm", "share_of_atoms": 0.75, "formation_energy_eV_per_atom": -0.328, "structure_is_from": "OQMD"}, {"formula": "TiMn", "space_group": "Pm-3m", "share_of_atoms": 0.25, "formation_energy_eV_per_atom": -0.124, "structure_is_by_analogy": true}], "energy_above_that_mixture_meV_per_atom": -14}, "structure": {"cell": {"a": 2.972, "c": 5.895}, "sites": [["Ti", "2g", 0, 0, 0.2433], ["Mn", "1c", 0.5, 0.5, 0], ["Co", "1d", 0.5, 0.5, 0.5]], "relaxed_in": "r²SCAN", "before_relaxation": {"source": "a calculated one from the Open Quantum Materials Database", "space_group": "P4/mmm", "cell": {"a": 2.962, "c": 5.914}, "sites": [["Ti", "2g", 0, 0, 0.2428], ["Mn", "1c", 0.5, 0.5, 0], ["Co", "1d", 0.5, 0.5, 0.5]]}}, "notes_on_the_results": {"notes": ["Another structure of this formula, one from the Materials Project in space group Fm-3m, lies 19 meV per atom above the crystal.", "The relaxed crystal is itself among the listed phases, one from OQMD.", "Its electrons could fill whole bands, but these overlap the next by at least 0.92 eV."]}, "run_times": {"relaxation_and_ground_state": ["The learned potential PET-OMat, first guess at the structure, which DFT may not use (4 atoms): 11 s on 4 vCPUs (AMD EPYC).", "r²SCAN single point, 18 runs: from 6 s (4 atoms, 576 k-points, light settings) to 31 s (16 atoms, 144 k-points, spin-polarised, light settings) on 4 vCPUs (AMD EPYC), summing to 5.4 min.", "r²SCAN single point, 2 runs (16 atoms, spin-polarised): 10 s (180 k-points, light settings) and 35 s (1,024 k-points) on 16 vCPUs (AMD EPYC).", "r²SCAN relaxation, 2 runs (4 atoms, spin-polarised): 18 s (810 k-points, 5 steps) and 31 s (576 k-points, 11 steps) on 4 vCPUs (AMD EPYC).", "r²SCAN relaxation, 4 runs (spin-polarised): from 16 s (4 atoms, 3,872 k-points, 3 steps) to 75 s (16 atoms, 1,024 k-points, 4 steps) on 16 vCPUs (AMD EPYC), summing to 2.1 min.", "r²SCAN single point, 4 runs (spin-polarised, light settings): from 19 s (4 atoms, 512 k-points) to 6.0 min (8 atoms, 256 k-points) on 4 vCPUs (AMD EPYC), summing to 7.2 min.", "r²SCAN single point with band energies (8 atoms, 864 k-points, bands at 207 k-points, spin-polarised): 16 s on 16 vCPUs (AMD EPYC).", "Together these used 1.7 vCPU-hours."]}}